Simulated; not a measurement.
{"formula": "TiNb3In2C2", "space_group": "P3m1", "property": "Bader charges", "method": {"name": "r²SCAN, with Bader's analysis of the density", "program": "our DFT code", "known_error": "In our tests on over 100 crystals, our DFT code's and VASP's mean charges of an element differed by 0.01 e in the median, and by about 0.3 e at most, in perchlorates, where our DFT code's match a calculation with all the electrons."}, "notes": ["Sites are numbered by element in the order of the structure's list, and are given only where an element's atoms differ by 0.05 e or more.", "A Bader charge is not an oxidation state: in a salt it's usually smaller, and in an alloy it also counts how the atoms share the space.", "Our own script averages the atoms' charges, and gives any maximum of the density on a bond between two like atoms of a non-metal or metalloid to those atoms.", "Electrons between the atoms, as in an electride, count as an atom's unless the density has a maximum there."], "structure": {"cell": {"a": 3.156, "c": 14.447}, "sites": [["Ti", "1a", 0, 0, 0], ["Nb", "1a", 0, 0, 0.3349], ["Nb", "1b", "1/3", "2/3", 0.5014], ["Nb", "1b", "1/3", "2/3", 0.8381], ["In", "1a", 0, 0, 0.6699], ["In", "1b", "1/3", "2/3", 0.1661], ["C", "1c", "2/3", "1/3", 0.4179], ["C", "1c", "2/3", "1/3", 0.9249]], "relaxed_in": "r²SCAN", "starting_structure": "a calculated one from the Open Quantum Materials Database"}, "values": {"mean_charges_e": {"Ti": 1.49, "Nb": 1.19, "In": -0.6, "C": -1.94}, "charges_of_unlike_sites_e": {"In1": -0.53, "In2": -0.67, "C1": -1.88, "C2": -2.0}, "mean_basin_volumes_Å3": {"Ti": 10.1, "Nb": 14.5, "In": 23.6, "C": 11.9}}, "ground_state": {"method": "r²SCAN", "program": "our DFT code", "energy_above_hull_meV_per_atom": 0, "magnetic_order": "none"}, "run_times": {"this_property": ["Our DFT code, r²SCAN single point with Bader charges (8 atoms, 972 k-points): 31 s on 4 vCPUs (AMD EPYC)."]}}